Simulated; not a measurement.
{"reaction": "Hf(OMe)4(NH2Me) → Hf(OMe)4 + MeNH2", "what": "Loss of NH2Me from tetramethoxo(methylamine)hafnium as a neutral molecule, in the gas", "ligands": {"OMe": "methoxo", "NH2Me": "methylamine"}, "about": "Each species is calculated as one uncharged molecule in vacuum, in its lowest form found, whatever its form in a real solid, liquid or vapour. Molecules are chosen to fill series, and some have never been made.", "series": ["Loss of NH2Me from M(OMe)4(NH2Me) as a neutral molecule, in the gas", "Loss of L from Hf(OMe)4L as a neutral molecule, in the gas", "Loss of NH2Me from Hf(NH2Me)Z4 as a neutral molecule, in the gas"], "method": {"program": "The DFT code, in Gaussian basis sets, with all electrons and scalar relativity (X2C).", "structures": "Shapes, conformers and spins were searched with the learned potential OrbMol-v2. The lowest few of each spin were then relaxed in PBE0-D3(BJ), which also gave the harmonic vibrations. That used x2c-TZVPPall on C and H, and the energies' basis on other atoms.", "energies": "Single points on those structures, each with a search for lower electronic states, in x2c-TZVPPall (quadruple zeta from K on) with added diffuse functions, and with no counterpoise correction. Open shells are unrestricted, and so is a singlet where that lowers it. Each species has the spin that is lowest in ωB97M-V, which is the main method. ωB97M(2) is a double hybrid.", "CCSD(T)": "On restricted Hartree–Fock orbitals, in x2c-TZVPPall, plus MP2's change on going to x2c-QZVPPall with added diffuse functions. Hf to Hg instead have cc-pwCVTZ-PP and cc-pwCVQZ-PP, with core potentials. The valence is correlated, with any shells just under it, and the rest is frozen. It isn't extrapolated to a complete basis.", "thermal_terms": "An ideal gas at 1 bar, of rigid rotors with PBE0-D3(BJ)'s unscaled harmonic vibrations. The entropy of modes under about 100 cm⁻¹ is damped by Grimme's formula. Only one conformer counts, so entropies and free energies of floppy molecules are rough. All the methods share these terms, and the spin–orbit shift.", "charges_and_bond_orders": "Intrinsic charges and spin populations come from the DFT code's own form of intrinsic atomic orbitals, and bond orders are Wiberg–Mayer indices in similar orbitals.", "spin_orbit_coupling": "Its shift is that of self-consistent two-component PBE0, in a triple-zeta basis with spin–orbit core potentials on heavy atoms. A light degenerate radical has its first-order lowering instead, and a free F, Cl or Br atom has its hydride's shift plus that lowering (an atom's from the DFT code's built-in PBE atom)."}, "check_against_measurements": "This reaction counts as unchecked, as the check had too few cases like it. On 25 measured binding enthalpies of neutral ligands (mostly CO on transition metals, and amines and ethers on group 13), ωB97M-V is off by a mean of 13 kJ/mol (12%), and misses the marks that were set beforehand.", "check_of_the_search": "Of 139 random reactions that were searched again, with 2.5 times the effort and other random starts, 0 of 263 species and 2 of 32 saddles came out over 4 kJ/mol lower. The largest fall in a barrier was 41 kJ/mol (13%). The reaction enthalpies moved by a mean of 0.1 kJ/mol (0.04%). That leaves out 1 whose repeat hadn't ended.", "products_less_reactants": {"enthalpy_at_298_K_kJ_per_mol": {"ωB97M-V": 71.3, "PBE0-D3(BJ)": 65.6, "r²SCAN-D4": 70.3, "ωB97M(2)": 72.5, "CCSD(T)": 70.6}, "agreement": "The 5 values agree on its sign. They span 7 kJ/mol, or 10% of ωB97M-V's.", "its_parts_kJ_per_mol": {"ωB97M-V electronic energy": 77.6, "spin–orbit shift": -0.1, "PBE0-D3(BJ) zero-point energy": -7.6, "heating to 298 K": 1.2}, "PBE0-D3(BJ)_entropy_at_298_K_J_per_mol_K": 150, "ωB97M-V_Gibbs_energy_at_1_bar_kJ_per_mol": {"298 K": 27, "500 K": -4, "700 K": -34}, "D3(BJ)_dispersion's_part_of_PBE0's_value_kJ_per_mol": 16.7}, "the_broken_bond_in_PBE0-D3(BJ)": {"ligand": "NH2Me", "distances_Å": {"Hf–N": 2.409}, "bond_order": 0.3, "relaxed_force_constant_N_per_m": 85, "ligand's_intrinsic_charge_e": 0.17, "ligand's_Bader_charge_e": 0.07, "electronic_energy_to_part_the_unrelaxed_fragments_kJ_per_mol": 114, "their_relaxation_afterwards_kJ_per_mol": {"the rest": -41, "the ligand": -1}}, "ceilings_on_the_rate": {"method": "A rough ceiling, as no path was searched: the equilibrium constant, times the rate at which the two products would rejoin if every collision of hard spheres 5 Å across did so, and at most kT/h. A barrier to rejoining, a change of spin or the need to line up makes the real rate lower, perhaps by powers of ten. It's the forward rate alone, in the high-pressure limit, so a small molecule at a reactor's pressure can be far slower, and a surface far faster. The rates aren't checked against measurements, and an error of 10 kJ/mol changes one 8-fold at 300 °C. The methods share their entropies, whose error can be tenfold too, and isn't in the spread.", "200 °C": {"log10_of_the_rate_per_s": {"ωB97M-V": 9.9, "PBE0-D3(BJ)": 10.5, "r²SCAN-D4": 10.0, "ωB97M(2)": 9.7, "CCSD(T)": 9.9}, "spread_across_methods_in_powers_of_ten": 0.8, "in_ωB97M-V": {"set_by": "the products' parting", "ΔH_kJ_per_mol": 69, "log10_of_the_prefactor_of_exp(−ΔH/RT)_per_s": 17.5}}, "300 °C": {"log10_of_the_rate_per_s": {"ωB97M-V": 11.2, "PBE0-D3(BJ)": 11.7, "r²SCAN-D4": 11.3, "ωB97M(2)": 11.1, "CCSD(T)": 11.2}, "spread_across_methods_in_powers_of_ten": 0.6, "in_ωB97M-V": {"set_by": "the products' parting", "ΔH_kJ_per_mol": 68, "log10_of_the_prefactor_of_exp(−ΔH/RT)_per_s": 17.4}}, "400 °C": {"log10_of_the_rate_per_s": {"ωB97M-V": 12.1, "PBE0-D3(BJ)": 12.5, "r²SCAN-D4": 12.2, "ωB97M(2)": 12.0, "CCSD(T)": 12.1}, "spread_across_methods_in_powers_of_ten": 0.5, "in_ωB97M-V": {"set_by": "the products' parting", "ΔH_kJ_per_mol": 66, "log10_of_the_prefactor_of_exp(−ΔH/RT)_per_s": 17.2}}}, "species": [{"species": "Hf(OMe)4(NH2Me)", "name": "tetramethoxo(methylamine)hafnium", "formula": "C5H17HfNO4", "spin": "singlet", "starts_relaxed": {"by the learned potential": 56, "by DFT, until clearly higher": 3}, "in_PBE0-D3(BJ)": {"bonds_to_the_centre": [{"ligand": "OMe", "count": 3, "distances_Å": {"Hf–O": 1.961}, "bond_order": 0.85, "relaxed_force_constant_N_per_m": 244, "ligand's_intrinsic_charge_e": -0.45}, {"ligand": "OMe", "count": 1, "distances_Å": {"Hf–O": 1.923}, "bond_order": 0.99, "relaxed_force_constant_N_per_m": 385, "ligand's_intrinsic_charge_e": -0.37}, {"ligand": "NH2Me", "count": 1, "distances_Å": {"Hf–N": 2.409}, "bond_order": 0.3, "relaxed_force_constant_N_per_m": 85, "ligand's_intrinsic_charge_e": 0.17}], "angles_degrees": {"N–Hf–O": [79, 81, 178], "O–Hf–O": [100, 117]}, "centre's_charge_e": {"intrinsic": 1.57, "Bader": 2.69}, "dipole_moment_D": 1.71, "highest_filled_level_eV": -7.1, "orbital_gap_eV": 6.78, "zero_point_energy_kJ_per_mol": 609.4, "entropy_at_298_K_J_per_mol_K": 621, "strongest_harmonic_infrared_bands_[cm⁻¹,km/mol]": [[1171, 528], [1194, 546], [1254, 397], [2984, 376], [3045, 384]], "atoms_Å": "Hf 0.000 0.000 0.000; C 0.457 0.100 3.159; O 0.172 -0.427 1.907; H 1.332 -0.393 3.599; H 0.669 1.175 3.112; H -0.386 -0.046 3.845; C -2.817 0.842 -1.207; O -1.815 -0.008 -0.758; H -2.528 1.897 -1.127; H -3.057 0.640 -2.258; H -3.736 0.703 -0.625; C 0.542 3.260 0.070; O 0.318 1.896 0.051; H -0.283 3.800 -0.409; H 0.635 3.629 1.097; H 1.464 3.515 -0.464; C 2.559 -0.092 -1.903; O 1.466 -0.552 -1.183; H 2.452 -0.329 -2.968; H 2.680 0.995 -1.813; H 3.485 -0.561 -1.550; C 0.593 -3.256 0.382; N -0.459 -2.363 -0.106; H 0.797 -3.011 1.423; H 0.325 -4.313 0.306; H 1.498 -3.072 -0.195; H -1.320 -2.504 0.408; H -0.674 -2.557 -1.077"}}, {"species": "Hf(OMe)4", "name": "tetramethoxohafnium", "formula": "C4H12HfO4", "spin": "singlet", "starts_relaxed": {"by the learned potential": 32, "by DFT, until clearly higher": 1}, "in_PBE0-D3(BJ)": {"bonds_to_the_centre": [{"ligand": "OMe", "count": 4, "distances_Å": {"Hf–O": 1.915}, "bond_order": 0.96, "relaxed_force_constant_N_per_m": 408, "ligand's_intrinsic_charge_e": -0.39}], "angles_degrees": {"O–Hf–O": [109, 110]}, "centre's_charge_e": {"intrinsic": 1.58, "Bader": 2.69}, "dipole_moment_D": 0.06, "highest_filled_level_eV": -7.51, "orbital_gap_eV": 7.24, "zero_point_energy_kJ_per_mol": 433.2, "entropy_at_298_K_J_per_mol_K": 530, "strongest_harmonic_infrared_bands_[cm⁻¹,km/mol]": [[210, 117], [489, 280], [1229, 2054], [3002, 508], [3067, 325]], "atoms_Å": "Hf 0.000 0.000 0.000; C -1.729 -0.359 2.786; O -1.004 -0.218 1.616; H -2.666 -0.895 2.602; H -1.158 -0.920 3.533; H -1.976 0.620 3.212; C -1.537 -1.519 -2.493; O -0.899 -0.893 -1.437; H -1.780 -0.801 -3.283; H -0.901 -2.298 -2.926; H -2.470 -1.989 -2.163; C 3.018 -1.276 0.395; O 1.749 -0.748 0.228; H 3.200 -2.086 -0.318; H 3.142 -1.680 1.406; H 3.783 -0.508 0.240; C 0.259 3.214 -0.699; O 0.148 1.866 -0.403; H 1.310 3.503 -0.807; H -0.257 3.451 -1.635; H -0.182 3.825 0.096"}}, {"species": "MeNH2", "name": "methylamine", "formula": "CH5N", "smiles": "CN", "spin": "singlet"}], "run_times": ["search over shapes, conformers and spins, with the learned potential OrbMol-v2, 3 runs (7 to 28 atoms): 12 to 433 s each on 4 vCPUs (AMD EPYC, Intel Xeon).", "PBE0-D3(BJ) relaxations and vibrations, in the DFT code (28 atoms): 597 s on 16 vCPUs (AMD EPYC).", "single points in four functionals, with PBE0's charges and bond orders, in the DFT code (28 atoms): 198 s on 16 vCPUs (AMD EPYC).", "PBE0-D3(BJ) relaxations and vibrations, in the DFT code (21 atoms): 184 s on 8 vCPUs (AMD EPYC).", "single points in four functionals, with PBE0's charges and bond orders, in the DFT code (21 atoms): 114 s on 8 vCPUs (AMD EPYC).", "PBE0-D3(BJ) relaxations and vibrations, in the DFT code (7 atoms): 18 s on 4 vCPUs (AMD EPYC).", "single points in four functionals, with PBE0's charges and bond orders, in the DFT code (7 atoms): 11 s on 4 vCPUs (AMD EPYC).", "PBE0 single points without and with spin–orbit coupling, in the DFT code, 2 runs (21 to 28 atoms): 9 to 29 s each on 8 vCPUs (AMD EPYC).", "CCSD(T) in a triple-zeta basis, and MP2 in a quadruple-zeta one, in the DFT code (28 atoms): 62 s on one H200.", "CCSD(T) in a triple-zeta basis, and MP2 in a quadruple-zeta one, in the DFT code (21 atoms): 528 s on 32 vCPUs (AMD EPYC).", "PBE0 single points without and with spin–orbit coupling, in the DFT code (7 atoms): 3 s on 4 vCPUs (AMD EPYC).", "CCSD(T) in a triple-zeta basis, and MP2 in a quadruple-zeta one, in the DFT code (7 atoms): 5 s on 4 vCPUs (AMD EPYC).", "PBE0-D3(BJ) single points of the two unrelaxed fragments, in the DFT code (21 atoms): 33 s on 8 vCPUs (AMD EPYC)."]}